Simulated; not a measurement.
{"formula": "CsTi5Te8", "space_group": "C2/m", "property": "electric field gradients and quadrupole couplings", "method": {"name": "r²SCAN+rVV10", "program": "dft", "known_error": "In our tests on 74 crystals, none a known magnet or with a U, 83 quadrupole couplings lay typically 10% from the measured ones, but small ones can be far off, and in four salts with nearly degenerate d orbitals Fe's Mössbauer splittings were mostly 1.6 to 3 times too large."}, "notes": ["The gradients are for atoms at rest. Vzz is the tensor's principal value of largest size. A coupling is the size of eQVzz/h, for the isotope's tabulated quadrupole moment Q (Stone, IAEA, INDC(NDS)-0833, 2021). A site's number counts its element's sites in the structure's order.", "Spin–orbit coupling is left out, which can move the gradients at and beside Te. In our tests it moved some heavy elements' by next to nothing, and Bi's in Bi₂Se₃ by over half.", "At Cs, Te1, Te2, Te3 and Te4, a coarser mesh of k-points may change the gradient by up to a quarter, or by 0.04 × 10²¹ V/m² where it is small.", "The gradients are those of the magnetic state, whose order, uneven filling of the orbitals or slight distortion can give a site a gradient or an asymmetry that the structure's symmetry forbids. Where it makes a site's atoms differ, the largest is given. An NQR line leaves out the hyperfine field of that order, which would split it.", "The remaining notes are on the crystal's structure and ground state.", "r²SCAN+rVV10 can give a metal moments that are too large, or that the real one lacks, and can choose the wrong order."], "caution": "Some of these results are doubtful; see the notes after them.", "values": {"sites": {"Cs": {"Vzz_1e21_V_per_m2": 7.33, "asymmetry": 0.47, "isotope": "133Cs", "quadrupole_coupling_size_MHz": 0.608, "highest_NQR_line_MHz": 0.127}, "Ti1": {"Vzz_1e21_V_per_m2": -5.68, "asymmetry": 0.35, "Vzz_axis": "at 50° to its shortest bond (to Te)", "isotope": "49Ti", "quadrupole_coupling_size_MHz": 33.9, "highest_NQR_line_MHz": 7.17}, "Ti2": {"Vzz_1e21_V_per_m2": -2.44, "asymmetry": 0.48, "Vzz_axis": "at 28° to its shortest bond (to Te)", "isotope": "49Ti", "quadrupole_coupling_size_MHz": 14.6, "highest_NQR_line_MHz": 3.05}, "Ti3": {"Vzz_1e21_V_per_m2": -2.11, "asymmetry": 0.13, "Vzz_axis": "at 44° to its shortest bond (to Te)", "isotope": "49Ti", "quadrupole_coupling_size_MHz": 12.6, "highest_NQR_line_MHz": 2.7}, "Te1": {"Vzz_1e21_V_per_m2": -4.55, "asymmetry": 0.38}, "Te2": {"Vzz_1e21_V_per_m2": -6.3, "asymmetry": 0.28}, "Te3": {"Vzz_1e21_V_per_m2": -8.5, "asymmetry": 0.3}, "Te4": {"Vzz_1e21_V_per_m2": 5.16, "asymmetry": 0.82}}}, "structure": {"cell": {"a": 19.209, "b": 3.93, "c": 13.466, "beta": 130.71}, "sites": [["Cs", "2a", 0, 0, 0], ["Ti", "2c", 0, 0, 0.5], ["Ti", "4i", 0.1552, 0, 0.4662], ["Ti", "4i", 0.3238, 0, 0.1523], ["Te", "4i", 0.038, 0, 0.7385], ["Te", "4i", 0.3051, 0, 0.9314], ["Te", "4i", 0.3402, 0, 0.6755], ["Te", "4i", 0.3625, 0, 0.3977]], "relaxed_in": "r²SCAN+rVV10", "starting_structure": "a calculated one from the Open Quantum Materials Database"}, "ground_state": {"method": "r²SCAN+rVV10", "program": "dft", "energy_above_hull_meV_per_atom": 5, "magnetic_order": "ferrimagnetic"}, "notes_on_the_results": {"notes": ["Where the asymmetry is near 1, Vzz's sign and axis say little.", "The remaining notes are on the crystal's structure and ground state.", "The crystal lies 5 meV per atom above another structure of this formula, one built by analogy with a form of CsTi₅Se₈, in space group C2/m too but with its atoms arranged differently."]}, "run_times": {"this_property": ["r²SCAN+rVV10 single point with electric field gradients, 2 runs (14 atoms, spin-polarised): 97 s (240 k-points) and 2.7 min (540 k-points) on 16 vCPUs (AMD EPYC)."]}}